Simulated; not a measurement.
{"formula": "ScCuP2", "space_group": "Fmm2", "property": "orbital make-up of the electronic states", "method": {"name": "r²SCAN, with Löwdin's projections of the states", "program": "our DFT code", "known_error": "In our tests on 61 crystals, our DFT code and VASP agreed within 0.05 eV on a centre and 1 point on a share nine times in ten, but another choice of orbitals often changes a share by 10 to 60% of itself, and typically moves a centre by 0.1 eV, or by 0.3 for an early metal's d and 0.7 for a metal's p."}, "notes": ["Our DFT code projects the states on free atoms' orbitals, made orthogonal by Löwdin's method, and our own script averages over energy, so counts and shares are approximate.", "A shell's centre is the mean energy of the middle 80% of its filled states, over all its element's atoms, and its marks are the means around their 10% and 90% points. Its count includes its share of the bonds, so a formally empty shell has one too.", "Energies are from the Fermi level, and states are counted down to −12 eV, or −17 for Sc 3d and P 3p. A shell may have gaps between its marks, so its centre is a mean and needn't be a level. Weight in a distant band can pull a mark far out, and the centre too.", "Densities of states are of both spins, and are converged to about 5%, except beside narrow peaks and in dips. Those at the Fermi level are averaged over about 0.1 eV, so beside a steep edge they take in its tail.", "The rest of the states lies in shells that aren't named, such as most elements' outer s, or in no orbital, as between the atoms. Most metals' empty p shells aren't projected on, so their neighbours' counts and shares take in part of that weight.", "The d shell of Sc is wide enough to take in part of the neighbours' states, so its weight in the filled states and at the Fermi level can be too high."], "caution": "The crystal's structure or ground state is in some doubt; see the notes after the results.", "values": {"filled_shells": {"Sc 3d": {"electrons_per_atom": 1.9, "centre_eV": -2.91, "lower_mark_eV": -8.5, "upper_mark_eV": -0.8}, "Cu 3d": {"electrons_per_atom": 9.7, "centre_eV": -3.59, "lower_mark_eV": -5.1, "upper_mark_eV": -1.9}, "P 3p": {"electrons_per_atom": 3.8, "centre_eV": -3.96, "lower_mark_eV": -7.6, "upper_mark_eV": -1.1}}, "states_at_the_fermi_level_per_eV_per_atom": 0.15, "mean_states_per_eV_per_atom_in_ranges_from_the_fermi_level": {"−1.5 to 0 eV": 0.43, "−0.3 to 0 eV": 0.13, "0 to 0.3 eV": 0.15, "0 to 1.5 eV": 0.26}, "shares_at_the_fermi_level_percent": {"P 3p": 50, "Sc 3d": 28, "Cu 3d": 11, "the rest": 11}, "states_at_the_fermi_level_per_eV_per_atom_of_its_element": {"Sc 3d": 0.17, "Cu 3d": 0.068, "P 3p": 0.15}}, "structure": {"cell": {"a": 5.062, "b": 18.897, "c": 5.068}, "sites": [["Sc", "8c", 0, 0.1157, 0], ["Cu", "8b", 0.25, 0.25, 0.2503], ["P", "8c", 0, 0.1668, 0.5], ["P", "8d", 0.2217, 0, 0.7241]], "relaxed_in": "r²SCAN", "starting_structure": "a calculated one from the Alexandria database"}, "ground_state": {"method": "r²SCAN", "program": "our DFT code", "energy_above_hull_meV_per_atom": 58, "magnetic_order": "none"}, "notes_on_the_results": {"notes": ["Within 1.5 eV of the Fermi level the density of states, per eV and atom and averaged over about 0.1 eV, is highest (0.73) at −1.40 eV. Within 1.5 eV of the Fermi level it is lowest (0.11) at +0.40 eV.", "The remaining notes are on the crystal's structure and ground state.", "Another structure of this formula, one built by analogy with a form of YCuP₂, in space group P4/nmm, lies 16 meV per atom below the crystal."]}, "run_times": {"this_property": ["Our DFT code, r²SCAN single point with density of states (8 atoms, 10×10×10 k-mesh, 19×19×19 k-mesh for the density of states): 46 s on 16 vCPUs (AMD EPYC)."]}}